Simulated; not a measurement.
{"formula": "LaRu2As2", "space_group": "I4/mmm", "property": "orbital make-up of the electronic states", "method": {"name": "r²SCAN, with Löwdin's projections of the states", "program": "our DFT code", "known_error": "In our tests on 61 crystals, our DFT code and VASP agreed within 0.05 eV on a centre and 1 point on a share nine times in ten, but another choice of orbitals often changes a share by 10 to 60% of itself, and typically moves a centre by 0.1 eV, or by 0.3 for an early metal's d and 0.7 for a metal's p."}, "notes": ["Our DFT code projects the states on free atoms' orbitals, made orthogonal by Löwdin's method, and our own script averages over energy, so counts and shares are approximate.", "A shell's centre is the mean energy of the middle 80% of its filled states, over all its element's atoms, and its marks are the means around their 10% and 90% points. Its count includes its share of the bonds, so a formally empty shell has one too.", "Energies are from the Fermi level, and states are counted down to −12 eV, or −17 for La 5d, As 4s and As 4p. A shell may have gaps between its marks, so its centre is a mean and needn't be a level. Weight in a distant band can pull a mark far out, and the centre too.", "Densities of states are of both spins, and are converged to about 5%, except beside narrow peaks and in dips. Those at the Fermi level are averaged over about 0.1 eV, so beside a steep edge they take in its tail.", "The rest of the states lies in shells that aren't named, such as most elements' outer s, or in no orbital, as between the atoms. Most metals' empty p shells aren't projected on, so their neighbours' counts and shares take in part of that weight.", "The d shell of La is wide enough to take in part of the neighbours' states, so its weight in the filled states and at the Fermi level can be too high.", "The f shell of La is empty in the free atom, so its count is mixed in from other states, and its weight in the filled states and at the Fermi level depends much on the projection."], "structure": {"cell": {"a": 4.176, "c": 10.943}, "sites": [["La", "2a", 0, 0, 0], ["Ru", "4d", 0, 0.5, 0.25], ["As", "4e", 0, 0, 0.362]], "relaxed_in": "r²SCAN", "starting_structure": "a calculated one from the Materials Project"}, "values": {"filled_shells": {"La 5d": {"electrons_per_atom": 2.1, "centre_eV": -2.89, "lower_mark_eV": null, "upper_mark_eV": -0.3}, "La 4f": {"electrons_per_atom": 0.2, "centre_eV": -1.83, "lower_mark_eV": -5.0, "upper_mark_eV": -0.2}, "Ru 4d": {"electrons_per_atom": 7.4, "centre_eV": -2.71, "lower_mark_eV": -5.3, "upper_mark_eV": -0.9}, "As 4s": {"electrons_per_atom": 1.5, "centre_eV": -12.18, "lower_mark_eV": -12.8, "upper_mark_eV": -8.1}, "As 4p": {"electrons_per_atom": 3.4, "centre_eV": -4.6, "lower_mark_eV": -6.1, "upper_mark_eV": -2.1}}, "states_at_the_fermi_level_per_eV_per_atom": 0.47, "mean_states_per_eV_per_atom_in_ranges_from_the_fermi_level": {"−1.5 to 0 eV": 0.69, "−0.3 to 0 eV": 0.57, "0 to 0.3 eV": 0.45, "0 to 1.5 eV": 0.72}, "shares_at_the_fermi_level_percent": {"Ru 4d": 41, "La 5d": 24, "As 4p": 18, "La 4f": 5, "As 4s": 4, "the rest": 8}, "states_at_the_fermi_level_per_eV_per_atom_of_its_element": {"La 5d": 0.57, "La 4f": 0.12, "Ru 4d": 0.48, "As 4s": 0.044, "As 4p": 0.21}}, "ground_state": {"method": "r²SCAN", "program": "our DFT code", "energy_above_hull_meV_per_atom": 8, "magnetic_order": "none"}, "notes_on_the_results": {"notes": ["Part of La 5d lies far down, among the s bands, which pull its lower mark down to −8.6 eV, so that isn't given as a value.", "Within 1.5 eV of the Fermi level the density of states, per eV and atom and averaged over about 0.1 eV, is highest (1.35) at +1.20 eV. Within 1.5 eV of the Fermi level it is lowest (0.37) at −0.55 eV."]}, "run_times": {"this_property": ["Our DFT code, r²SCAN single point with density of states (5 atoms, 9×9×9 k-mesh, 17×17×17 k-mesh for the density of states): 19 s on 4 vCPUs (AMD EPYC)."]}}